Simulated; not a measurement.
{"formula": "RbNaMoS4", "space_group": "P2_1/m", "property": "refractive index and optical absorption", "method": {"name": "r²SCAN+rVV10 by independent particles, moved to HSE06's gap, without excitons, local fields, phonons or spin–orbit coupling", "program": "dft", "known_error": "In our tests on 54 crystals with direct gaps over 1.2 eV, it missed the refractive index measured below the gap by 3% on average, while Abbe numbers were about a quarter too high, and absorption near the edge was often only half the measured."}, "notes": ["The onsets share the error of HSE06's gap. In our tests on 150 semiconductors to which it gave 1 to 4 eV, HSE06 missed the measured gap by 0.3 eV on average, and was up to about 1 eV too narrow in ionic ones.", "The remaining notes are on the crystal's structure and ground state.", "The gap in r²SCAN+rVV10 is typically 20 to 30% too narrow, by our tests."], "values": {"refractive_index_at_long_wavelengths": 2.36, "electronic_permittivity": 5.58, "refractive_index_at_589_nm": 2.71, "refractive_index_at_589_nm_by_polarisation": {"at 47° from c": 2.65, "at 28° from a": 2.67, "along b": 2.8}, "birefringence_at_long_wavelengths": 0.046, "birefringence_at_589_nm": 0.147, "abbe_number": null, "onset_of_direct_absorption_at_1_per_μm_eV": 2.43, "onset_above_band_gap_eV": 0.3, "onset_of_direct_absorption_at_10_per_μm_eV": 2.6, "direct_absorption_at_589_nm_per_μm": 0, "efficiency_of_an_ideal_solar_cell_0.5_μm_thick_by_direct_absorption_percent": 12.1}, "structure": {"cell": {"a": 6.498, "b": 6.86, "c": 9.016, "beta": 108.7}, "sites": [["Rb", "2e", 0.2168, 0.25, 0.4264], ["Na", "2e", 0.2723, 0.25, 0.9556], ["Mo", "2e", 0.7016, 0.25, 0.8155], ["S", "2e", 0.8983, 0.25, 0.0609], ["S", "2e", 0.9021, 0.25, 0.6597], ["S", "4f", 0.5132, 0.0045, 0.2311]], "relaxed_in": "r²SCAN+rVV10", "starting_structure": "a calculated one from the Alexandria database"}, "ground_state": {"method": "r²SCAN+rVV10", "program": "dft", "energy_above_hull_meV_per_atom": 33, "magnetic_order": "none"}, "notes_on_the_results": {"notes": ["Every transition is moved up by 0.56 eV, which makes the least direct gap 2.22 eV, as in HSE06. The band gap in HSE06 is 2.13 eV, and without phonons nothing is absorbed between the two.", "The transition across r²SCAN+rVV10's least direct gap, at Γ, is forbidden or nearly so: its Kane energy 2|p|²/m is under 0.01 eV. The first transition at that point whose mean Kane energy is 1 eV or more lies 0.53 eV higher.", "Some polarisation reaches 1 per μm at 2.41 eV, and at 2.65 eV all of them do, a spread of 0.24 eV. The first polarisation lies along b and the last nearly perpendicular to the bc plane, 90° apart.", "Up to 9 eV, the mean ε₂, smoothed by 0.1 eV, has peaks of 7.9 at 3.1 eV, 7.5 at 4.5 eV, 5.1 at 5.5 eV and 4.7 at 6.4 eV.", "The mean index rises by 0.6159 from 656 to 486 nm, for an Abbe number of 2.8, which doesn't count, since the crystal absorbs at or near those wavelengths.", "Sunlight (AM1.5G) offers 11.8 mA/cm² above the band gap of 2.13 eV, of which a film 500 nm thick on a mirror, with no reflection at its front, absorbs 7.2 by direct transitions. With only the radiative loss of a perfect absorber with that gap, a film's efficiency would be 12.1%."]}, "run_times": {"this_property": ["HSE06 single point with band energies (14 atoms, 24 k-points, bands at 5 k-points): 20 s on 16 vCPUs (Intel Xeon).", "r²SCAN+rVV10 single point with independent-particle optics (14 atoms, 54 k-points, 135 bands, k·p interpolation between the k-points): 2.3 min on 4 vCPUs (Intel Xeon).", "r²SCAN+rVV10 single point with independent-particle optics (14 atoms, 54 k-points, 1 k-point for the optics, 36 empty bands): 65 s on 4 vCPUs (Intel Xeon).", "Together these used 19 vCPU-minutes."]}}